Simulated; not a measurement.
{"formula": "Ti6FeAs2", "space_group": "P-62m", "property": "orbital make-up of the electronic states", "method": {"name": "r²SCAN, with Löwdin's projections of the states", "program": "our DFT code", "known_error": "In our tests on 61 crystals, our DFT code and VASP agreed within 0.05 eV on a centre and 1 point on a share nine times in ten, but another choice of orbitals often changes a share by 10 to 60% of itself, and typically moves a centre by 0.1 eV, or by 0.3 for an early metal's d and 0.7 for a metal's p."}, "notes": ["Our DFT code projects the states on free atoms' orbitals, made orthogonal by Löwdin's method, and our own script averages over energy, so counts and shares are approximate.", "A shell's centre is the mean energy of the middle 80% of its filled states, over all its element's atoms, and its marks are the means around their 10% and 90% points. Its count includes its share of the bonds, so a formally empty shell has one too.", "Energies are from the Fermi level, and states are counted down to −12 eV, or −17 for Ti 3d, As 4s and As 4p. A shell may have gaps between its marks, so its centre is a mean and needn't be a level. Weight in a distant band can pull a mark far out, and the centre too.", "Densities of states are of both spins, and are converged to about 5%, except beside narrow peaks and in dips. Those at the Fermi level are averaged over about 0.1 eV, so beside a steep edge they take in its tail.", "The rest of the states lies in shells that aren't named, such as most elements' outer s, or in no orbital, as between the atoms. Most metals' empty p shells aren't projected on, so their neighbours' counts and shares take in part of that weight.", "The remaining notes are on the crystal's structure and ground state.", "r²SCAN puts the magnetic metals Cr, Fe and Co too low in energy beside many of their compounds, so one that has been made can seem unstable, most of all where that element is among its competing phases.", "r²SCAN can give a metal moments that are too large, or that the real one lacks, and can choose the wrong order."], "caution": "The crystal's structure or ground state is in some doubt; see the notes after the results.", "structure": {"cell": {"a": 6.968, "c": 3.323}, "sites": [["Ti", "3f", 0.4088, 0, 0], ["Ti", "3g", 0.752, 0, 0.5], ["Fe", "1a", 0, 0, 0], ["As", "2d", "1/3", "2/3", 0.5]], "relaxed_in": "r²SCAN", "starting_structure": "a calculated one from the Open Quantum Materials Database"}, "values": {"filled_shells": {"Ti 3d": {"electrons_per_atom": 3.0, "centre_eV": -1.55, "lower_mark_eV": -4.2, "upper_mark_eV": -0.3}, "Fe 3d": {"electrons_per_atom": 6.9, "centre_eV": -1.97, "lower_mark_eV": -2.7, "upper_mark_eV": -0.6}, "As 4s": {"electrons_per_atom": 1.5, "centre_eV": -11.93, "lower_mark_eV": -12.7, "upper_mark_eV": -9.3}, "As 4p": {"electrons_per_atom": 3.9, "centre_eV": -4.1, "lower_mark_eV": -5.7, "upper_mark_eV": -1.8}}, "states_at_the_fermi_level_per_eV_per_atom": 0.61, "mean_states_per_eV_per_atom_in_ranges_from_the_fermi_level": {"−1.5 to 0 eV": 1.0, "−0.3 to 0 eV": 1.07, "0 to 0.3 eV": 0.6, "0 to 1.5 eV": 0.81}, "shares_at_the_fermi_level_percent": {"Ti 3d": 71, "Fe 3d": 17, "As 4p": 1, "the rest": 10}, "states_at_the_fermi_level_per_eV_per_atom_of_its_element": {"Ti 3d": 0.65, "Fe 3d": 0.94, "As 4s": 0.003, "As 4p": 0.04}}, "ground_state": {"method": "r²SCAN", "program": "our DFT code", "energy_above_hull_meV_per_atom": 44, "magnetic_order": "antiferromagnetic", "kind_of_order_is_decided_in_this_method": false}, "notes_on_the_results": {"notes": ["Within 1.5 eV of the Fermi level the density of states, per eV and atom and averaged over about 0.1 eV, is highest (1.28) at −0.95 eV. It stays above half of that from −1.48 to −0.03 eV. Within 1.5 eV of the Fermi level it is lowest (0.58) at +0.75 eV.", "The remaining notes are on the crystal's structure and ground state.", "The magnetic order is undecided, since the lowest states are too close to rank with confidence."]}, "run_times": {"this_property": ["Our DFT code, r²SCAN single point with density of states (18 atoms, 6×6×6 k-mesh, 11×11×11 k-mesh for the density of states, spin-polarised): 2.7 min on 16 vCPUs (AMD EPYC)."]}}